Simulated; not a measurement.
{"formula": "NaYF4", "space_group": "P4/mmm", "property": "band gap", "method": {"name": "HSE06, without phonons or spin–orbit coupling, but for the values that name the coupling", "program": "dft"}, "structure": {"cell": {"a": 3.789, "c": 5.451}, "sites": [["Na", "1a", 0, 0, 0], ["Y", "1d", 0.5, 0.5, 0.5], ["F", "4i", 0, 0.5, 0.2675]], "relaxed_in": "r²SCAN", "starting_structure": "a calculated one from the Alexandria database"}, "values": {"band_gap_eV": 9.21, "gap_type": "indirect", "valence_top_at": "M", "conduction_bottom_at": "Γ", "least_direct_gap_eV": 9.46, "least_direct_gap_at": "M", "band_gap_with_spin_orbit_eV": 9.21}, "ground_state": {"method": "r²SCAN", "program": "dft", "energy_above_hull_meV_per_atom": 19, "band_gap_eV": 7.78, "magnetic_order": "none"}, "notes_on_the_results": {"notes": ["Spin–orbit coupling doesn't change the gap in r²SCAN on this structure, and so is taken not to change HSE06's.", "The remaining notes are on the crystal's structure and ground state.", "The crystal lies 19 meV per atom above another structure of this formula, one from the Materials Project in space group P1."], "on_the_method": {"known_error": "In our tests on 19 halides to which it gave over 6 eV, HSE06 was 2 eV narrower than the measured gap on average."}}, "run_times": {"this_property": ["HSE06 single point (6 atoms, 64 k-points): 5 s on 16 vCPUs (AMD EPYC).", "r²SCAN+SOC single point with band energies (6 atoms, 108 k-points, with a search for the band edges over many further k-points): 5 s on 16 vCPUs (Intel Xeon).", "Together these used 2.7 vCPU-minutes.", "Of these, the runs added for a study of the band edges with spin–orbit coupling (methods run: r²SCAN+SOC) used 80 vCPU-seconds.", "A calculation may also rest on runs that weren't added for it."]}}